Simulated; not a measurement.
{"formula": "Y2RhIrAl4", "space_group": "Amm2", "property": "plasma frequency and Fermi velocity", "method": {"name": "r²SCAN", "program": "The DFT code and BoltzTraP2 26.3.1", "known_error": "In our tests on 28 metals, its plasma frequencies missed the measured ones by 13% in the median and were mostly too high, most of all in the magnets Fe and FeSn, at 1.7 and 2.6 times the measured."}, "notes": ["BoltzTraP2 interpolated the bands from 630 irreducible k-points. The sums over the Fermi surface are at 300 K, without spin–orbit coupling. The plasma frequency is Drude's, unscreened. All electrons are taken to have one mean free path λ, which isn't calculated. Correlations that make electrons heavier are left out."], "structure": {"cell": {"a": 7.121, "b": 4.165, "c": 10.224}, "sites": [["Y", "2a", 0, 0, 0], ["Y", "2b", 0.5, 0, 0.1271], ["Rh", "2a", 0, 0, 0.2762], ["Ir", "2b", 0.5, 0, 0.8474], ["Al", "4c", 0.1939, 0, 0.7204], ["Al", "4c", 0.3055, 0, 0.4044]], "relaxed_in": "r²SCAN", "starting_structure": "a calculated one from the Open Quantum Materials Database"}, "values": {"plasma_frequency_eV": 3.99, "rms_fermi_velocity_1e5_m_per_s": 4.33, "resistivity_times_mean_free_path_1e-16_ohm_m2": 14.4, "lowest_plasma_frequency_eV": 3.43, "highest_plasma_frequency_eV": 4.57, "resistivity_times_mean_free_path_along_best_axis_1e-16_ohm_m2": 11.5, "resistivity_times_mean_free_path_along_worst_axis_1e-16_ohm_m2": 17.6}, "ground_state": {"method": "r²SCAN", "program": "dft", "energy_above_hull_meV_per_atom": 31, "magnetic_order": "none"}, "notes_on_the_results": {"notes": ["The plasma frequency is 4.57 eV along b, 3.89 along a and 3.43 along c, with a root mean square of 3.99. On their own k-mesh, these sums have 0.62 states per eV and atom at the Fermi level.", "The resistivity times λ is 11.5 × 10⁻¹⁶ Ω m² along b, 15.3 along a and 17.6 along c, with a harmonic mean of 14.4."]}, "run_times": {"this_property": ["r²SCAN single point with band energies (8 atoms, 288 k-points, bands at 102 k-points): 27 s on 4 vCPUs (AMD EPYC).", "r²SCAN single point with band energies, 4 runs (8 atoms, 288 k-points): from 12 s (bands at 228 k-points) to 14 s (bands at 320 k-points) on 16 vCPUs (AMD EPYC), summing to 54 s.", "BoltzTraP2, band interpolation and Boltzmann transport, 3 runs (8 atoms, 5 bands): from 5 s (102 irreducible k-points) to 8 s (630 irreducible k-points) on 4 vCPUs (AMD EPYC), summing to 19 s.", "Together these used 17 vCPU-minutes."]}}